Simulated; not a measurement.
{"formula": "Mn3Ir", "space_group": "Pm-3m", "property": "relaxed structure and ground state", "method": {"name": "optB86b-vdW", "program": "VASP 6.6.1", "in_general": "The crystal is relaxed with density functional theory in VASP, a plane-wave PAW code, using optB86b-vdW, a nonlocal van der Waals functional, with spin. DFT starts from a learned potential's guess (PET-MAD or PET-OMat) where that lies near the starting structure, and from the starting structure too where the guess goes far. A few collinear magnetic orders are tried wherever a moment survives, and the relaxation keeps the starting symmetry unless such an order lowers it. All this is at 0 K, for perfectly ordered crystals, without zero-point energy, spin–orbit coupling or a Hubbard U. VASP gives the energies, forces and stresses, and our own optimiser moves the atoms and the cell, with the stress corrected for the finite cutoff.", "caveats": ["This functional's exchange is a GGA's, which makes a magnetic insulator's gap far too narrow, or closes it. In our test rev-vdW-DF2 gave NiCl₂ 1.0 eV, where HSE06 gave 4.2."]}, "notes": ["This functional's exchange is a GGA's, which makes a magnetic insulator's gap far too narrow, or closes it. In our test rev-vdW-DF2 gave NiCl₂ 1.0 eV, where HSE06 gave 4.2."], "caution": "Some of these results are doubtful; see the notes after them.", "structure": {"cell": {"a": 3.654}, "sites": [["Mn", "3c", 0, 0.5, 0.5], ["Ir", "1a", 0, 0, 0]], "relaxed_in": "optB86b-vdW", "starting_structure": "a calculated one from the Alexandria database", "before_relaxation": {"space_group": "Pm-3m", "cell": {"a": 3.694}, "sites": [["Mn", "3c", 0, 0.5, 0.5], ["Ir", "1a", 0, 0, 0]]}}, "values": {"volume_Å3_per_atom": 12.19, "density_g_per_cm3": 12.15, "formation_energy_eV_per_atom": -0.202, "band_gap_eV": 0.0, "magnetic_order": "ferrimagnetic", "net_spin_moment_μB_per_formula_unit": 1.35, "largest_atomic_spin_moment_μB": 2.53}, "notes_on_the_results": {"notes": ["Relaxed Mn₃Ir: space group Pm-3m, 4 atoms in the primitive cell, 12.19 Å³ per atom, 12.15 g/cm³", "Neighbours: Mn has 8 Mn at 2.58 Å and 4 Ir at 2.58 Å [cuboctahedron]. Ir has 12 Mn at 2.58 Å [cuboctahedron]. The shortest Ir–Ir distance is 3.65 Å.", "Formation energy: −0.202 eV per atom, from antiferromagnetic γ-Mn (space group I4/mmm, not its usual form) and fcc Ir (space group Fm-3m).", "Magnetism: ferrimagnetic, with a net moment of 1.35 μB per formula unit (μ₀M = 0.322 T). Spins are opposed in 2/3 of the Mn–Mn pairs at 2.58 Å and in none at 3.65 Å. The moments within atomic spheres, whose radii are about 0.4 of each atom's shortest bond and so grow with it, are Mn 1.91 and −2.53 μB.", "This is the lowest state found from 19 collinear starts. On one structure close to the final one, rougher runs with fewer k-points give the states these energies in meV per Mn, by the share of Mn–Mn pairs that are opposed: this order (2/3 at 2.58 Å and none at 3.65 Å), −198; 2/3 at 2.58 Å and 1/3 at 3.65 Å, −91; half at 2.58 Å and all at 3.65 Å, −61; half at 2.58 Å and 2/3 at 3.65 Å, −47; parallel (0.7 μB on Mn), 0. With each relaxed and with the full k-points, this state lies 161 meV per Mn below parallel spins. The list leaves out further states, from −34 up.", "By our own fit to the orders' energies, the couplings compete. So a non-collinear order, which this search leaves out, is likely to be lower.", "This order strains the crystal by up to 0.2%, which is averaged out in the structure above.", "Band gap (optB86b-vdW): none, so it is a metal. The density of states at the Fermi level, averaged over about 0.1 eV, is 0.84 per eV per atom. Its spin polarisation is 21%, in favour of the minority spin."], "on_the_method": {"caveats": ["Its ground state is ferrimagnetic by opposed spins, unequal in size or number, on sites that are all alike in the starting structure."]}}, "run_times": {"this_calculation": ["VASP, optB86b-vdW single point, 25 runs (light settings): from 16 s (4 atoms, 500 k-points) to 3.1 min (8 atoms, 432 k-points, spin-polarised) on 16 vCPUs, summing to 33 min.", "The learned potential PET-OMat, finite-difference Hessian to precondition DFT's relaxation, 13 runs: from 7 s (4 atoms) to 12 s (8 atoms) on 4 vCPUs (Intel Xeon), summing to 1.8 min.", "VASP, optB86b-vdW relaxation, 13 runs (spin-polarised): from 1.7 min (4 atoms, 500 k-points, 4 steps) to 18 min (8 atoms, 216 k-points, 6 steps) on 16 vCPUs, summing to 67 min.", "VASP, optB86b-vdW single point with band energies (4 atoms, 2,178 k-points, bands at 210 k-points, spin-polarised): 3.4 min on 16 vCPUs (AMD EPYC).", "Together these used 28 vCPU-hours."]}}